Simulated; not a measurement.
{"formula": "K3Ir(CN)6", "space_group": "Pbcn", "property": "spin–orbit splittings at the band edges", "method": {"name": "r²SCAN with spin–orbit coupling", "program": "dft", "known_error": "In our tests on 11 semiconductors with no atom heavier than tellurium, r²SCAN's split-off energies were typically 5% under the measured ones (in Carrier and Wei, arXiv:cond-mat/0403409), while its gaps are usually too narrow, and its spin splittings have had only one test against measurement (Sakano et al., arXiv:1205.3005)."}, "notes": ["The bands, and so the gap, were made self-consistent with spin–orbit coupling, with no atom moved.", "The crystal has an inversion, which with time reversal keeps every level twofold, so no band's spins are split.", "Coordinates of k are in the reciprocal axes of the conventional cell.", "The remaining notes are on the crystal's structure and ground state.", "The gap in r²SCAN is typically 20 to 30% too narrow, by our tests.", "With spin–orbit coupling a gap in r²SCAN is usually too narrow, so it needn't be nearer the real one than the gap without."], "caution": "Some of these results are doubtful; see the notes after them.", "structure": {"cell": {"a": 10.546, "b": 8.427, "c": 13.593}, "sites": [["K", "4c", 0, 0.1281, 0.25], ["K", "8d", 0.2343, 0.1239, 0.5007], ["Ir", "4c", 0, 0.6241, 0.25], ["C", "8d", 0.0562, 0.2062, 0.8449], ["C", "8d", 0.0569, 0.4569, 0.3464], ["C", "8d", 0.172, 0.3757, 0.6867], ["N", "8d", 0.0883, 0.1055, 0.8978], ["N", "8d", 0.0901, 0.3601, 0.4017], ["N", "8d", 0.2297, 0.1252, 0.1477]], "relaxed_in": "r²SCAN", "starting_structure": "a measured one from the Crystallography Open Database"}, "values": {"r²SCAN_gap_without_the_coupling_eV": 5.9, "r²SCAN_gap_with_the_coupling_eV": 5.7, "valence_top_at": "zone-boundary point k = (0.5, 0.5, 0)", "conduction_bottom_at": "zone-boundary point k = (0.5, 0.5, 0)", "valence_spin_splitting_meV": 0, "valence_spin_splitting_coefficient_α_eV_Å": 0, "conduction_spin_splitting_meV": 0, "conduction_spin_splitting_coefficient_α_eV_Å": 0}, "ground_state": {"method": "r²SCAN", "program": "dft", "energy_above_hull_meV_per_atom": 0, "magnetic_order": "none"}, "notes_on_the_results": {"notes": ["Without the coupling, the valence edge at Γ has three levels within 44 meV. With it, the second pair of levels there lies 13 meV lower than the first, and the third 76 meV lower. The closest fit to one threefold level has a split-off energy of 58 meV. That doesn't count as a value, since without the coupling another level lies only 71 meV beyond them, and may be among those pairs.", "Without the coupling, the conduction edge isn't a threefold level that lies clear of the other bands, so it gets no split-off energy.", "The remaining notes are on the crystal's structure and ground state.", "The ground state's band edges weren't searched for again with spin–orbit coupling, so its gap with that may be too wide."]}, "run_times": {"this_property": ["r²SCAN+SOC single point with band energies (64 atoms, 12 k-points, with a search for the band edges over many further k-points): 61 s on 16 vCPUs (AMD EPYC)."]}}